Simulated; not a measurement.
{"material": "RuAl(110) on YVO₄(110) (zircon structure)", "family": "metal films on ceramics with which they would react", "design": {"metal": "RuAl(110)", "substrate": "YVO4(110)"}, "interface": "RuAl(110) on YVO₄(110) (zircon structure)", "metal_structure": "caesium chloride", "model": "A clean film on a clean face, at 0 K. It is strained to a common cell with at least six of its atoms to a layer, and never to a smaller one or a multiple of that, even where the two lattices match, so it usually meets the face at many different sites. The work of adhesion is the work to part them, or twice the metal's surface energy if that is less. The contact angle follows from it by the Young–Dupré equation.", "method": "r²SCAN+rVV10 with PAW at 450 eV, in the DFT code. The learned potential PET-MAD searched for the face's reconstruction and the film's placing, and DFT relaxed the lowest that it found, with the ceramic's lower half held and the film's outer layers rigid. There is no dipole correction. Each material's crystal and surface energy, and an insulator's band edges, were calculated once beforehand, and aren't among this design's timed runs.", "check_against_measurements": {"summary": "This method failed its check. On 45 pairs that would react, changes in the work of adhesion were 1.3 J/m² from those of liquid drops, mostly read at second hand, where 0.45 was allowed and predicting none gives 0.94. Under half of the large changes had the right sign. The drops' works were divided by 0.78, for temperature. A real drop lies on the products of its reaction, while this film lies on the unreacted crystal. The angle was not scored, and the height and any barrier are unchecked.", "properties": {}}, "known_limit": "The work to part is the strained film's, while the metal's surface energy is the unstrained one. The contact angle, the cap on the work of adhesion and any interface energy therefore mix the two, and may be biased where the strain changes the film's area by over 5%, as it does in this cell. The size of that bias wasn't calculated.", "warnings": ["A barrier below about 1 eV may be no barrier at all, since r²SCAN's Fermi level stops near its own conduction edge, which lies up to 0.8 eV below HSE06's.", "There is no Hubbard U, and no spin unless the metal is a magnet, so electrons that pass to the oxide's cations are poorly described.", "The film is perfectly ordered, and none of its elements is let gather at a face. Its contact angle is only formal."], "work_of_adhesion_J_per_m2": 1.04, "work_to_part_J_per_m2": 1.04, "work_to_part_before_sides_relax_J_per_m2": 1.63, "work_to_part_by_PET_MAD_J_per_m2": 0.85, "given_back_as_sides_relax_J_per_m2": {"film": 0.13, "ceramic": 0.47}, "contact_angle_degrees": 128, "metal_surface_energy_J_per_m2": 2.7, "ceramic_surface_energy_mean_of_both_faces_J_per_m2": 1.07, "first_layer_above_highest_ceramic_atom_angstrom": 1.63, "first_layer_to_nearest_ceramic_atom": {"Al–O": {"least_angstrom": 2.0, "mean_angstrom": 2.45, "film_atoms": 8, "film_atoms_near_the_least": 3, "near_means_within_angstrom": 0.35}, "Al–Y": {"least_angstrom": 3.14, "mean_angstrom": 3.79, "film_atoms": 8, "film_atoms_near_the_least": 2, "near_means_within_angstrom": 0.35}, "Al–V": {"least_angstrom": 3.01, "mean_angstrom": 3.4, "film_atoms": 8, "film_atoms_near_the_least": 4, "near_means_within_angstrom": 0.35}, "Ru–O": {"least_angstrom": 2.03, "mean_angstrom": 2.52, "film_atoms": 8, "film_atoms_near_the_least": 5, "near_means_within_angstrom": 0.35}, "Ru–Y": {"least_angstrom": 3.16, "mean_angstrom": 3.54, "film_atoms": 8, "film_atoms_near_the_least": 6, "near_means_within_angstrom": 0.35}, "Ru–V": {"least_angstrom": 2.48, "mean_angstrom": 3.47, "film_atoms": 8, "film_atoms_near_the_least": 3, "near_means_within_angstrom": 0.35}}, "in_the_top_angstrom_of_a_cell_of_the_bare_face": "2 O and 1 V", "area_angstrom2": 94.5, "film_principal_strains": [0.0114, -0.068], "angle_as_laid_between_film_shortest_in_plane_bond_and_face_shortest_repeat_degrees": 7.9, "k_mesh": [4, 2, 1], "electron_barrier_with_HSE06_edges_eV": 0.5, "ceramic_HSE06_gap_on_its_mesh_eV": 4.5, "barrier_range_over_the_middle_atoms_eV": 0.44, "barrier_definition": "The bulk's HSE06 conduction edge, lined up on the electrostatic potential at the slab's middle atoms, less the slab's r²SCAN+rVV10 Fermi level. The range is the span of those atoms' line-ups. That span is between single sites of a thin, relaxed slab, and isn't the mean's error. In 173 test designs the innermost atoms alone moved the mean by at most about 0.25 eV.", "bulk_HSE06_and_r2SCAN_edges_seconds_on_16_CPUs": 278, "crystals": ["YVO₄ is indexed in I41/amd, with a = 7.105 Å, c = 6.272 Å, as DFT relaxed it. It started from the Crystallography Open Database's entry 9009764, which PET-MAD relaxed first.", "RuAl is indexed in Pm-3m, with a = 2.977 Å, as DFT relaxed it. It started from the Crystallography Open Database's entry 1527371, which PET-MAD relaxed first."], "structure_relaxed_by_PET_MAD": {"cell_angstrom": [[5.922, 0.0, 0.0], [-1.881, 15.961, 0.0], [0.0, 0.0, 28.675]], "elements": ["O", "O", "O", "O", "O", "O", "Y", "Y", "Y", "V", "V", "V", "O", "O", "O", "O", "O", "O", "O", "O", "O", "O", "O", "O", "Y", "Y", "Y", "V", "V", "V", "O", "O", "O", "O", "O", "O", "O", "O", "O", "O", "O", "O", "Y", "Y", "Y", "V", "V", "V", "O", "O", "O", "O", "O", "O", "O", "O", "O", "O", "O", "O", "Y", "Y", "Y", "V", "V", "V", "O", "O", "O", "O", "O", "O", "Al", "Al", "Al", "Al", "Al", "Al", "Al", "Al", "Ru", "Ru", "Ru", "Ru", "Ru", "Ru", "Ru", "Ru", "Al", "Al", "Al", "Al", "Al", "Al", "Al", "Al", "Ru", "Ru", "Ru", "Ru", "Ru", "Ru", "Ru", "Ru", "Al", "Al", "Al", "Al", "Al", "Al", "Al", "Al", "Ru", "Ru", "Ru", "Ru", "Ru", "Ru", "Ru", "Ru", "Al", "Al", "Al", "Al", "Al", "Al", "Al", "Al", "Ru", "Ru", "Ru", "Ru", "Ru", "Ru", "Ru", "Ru"], "positions_angstrom": [[2.979, 1.452, 5.5], [0.378, 6.772, 5.5], [3.699, 12.093, 5.5], [0.339, 3.871, 5.501], [3.66, 9.192, 5.501], [1.059, 14.512, 5.501], [4.62, 2.661, 6.578], [2.019, 7.982, 6.578], [-0.582, 13.302, 6.578], [2.958, 0.002, 6.372], [0.357, 5.322, 6.372], [3.678, 10.643, 6.372], [4.383, 0.364, 7.326], [1.782, 5.684, 7.326], [-0.82, 11.004, 7.326], [4.853, 4.96, 7.323], [2.252, 10.28, 7.323], [-0.35, 15.601, 7.323], [0.273, 2.24, 8.087], [3.594, 7.56, 8.087], [0.993, 12.881, 8.087], [3.044, 3.082, 8.085], [0.442, 8.402, 8.085], [3.763, 13.722, 8.085], [5.92, 0.0, 8.95], [3.319, 5.32, 8.95], [0.718, 10.641, 8.95], [1.659, 2.66, 9.0], [4.98, 7.98, 9.0], [2.379, 13.301, 9.0], [1.87, 1.245, 9.915], [-0.731, 6.565, 9.915], [2.59, 11.886, 9.915], [1.451, 4.076, 9.915], [4.772, 9.396, 9.915], [2.171, 14.716, 9.915], [4.419, 4.069, 10.591], [1.815, 9.403, 10.591], [-0.803, 14.736, 10.621], [4.848, 1.228, 10.627], [2.225, 6.552, 10.606], [-0.38, 11.894, 10.583], [2.962, -0.002, 11.507], [0.35, 5.336, 11.522], [3.685, 10.626, 11.514], [4.607, 2.66, 11.508], [2.013, 7.982, 11.503], [-0.563, 13.304, 11.502], [0.034, 3.116, 12.466], [3.38, 8.429, 12.428], [0.851, 13.77, 12.359], [3.194, 2.192, 12.364], [0.635, 7.541, 12.414], [4.01, 12.854, 12.459], [1.884, 4.954, 13.26], [-0.677, 10.214, 13.196], [2.653, 15.534, 13.312], [1.397, 0.419, 13.304], [4.707, 5.775, 13.218], [2.149, 11.01, 13.24], [1.665, 2.718, 13.902], [4.969, 7.996, 13.936], [2.377, 13.239, 13.9], [5.93, -0.005, 14.22], [3.328, 5.315, 14.16], [0.709, 10.655, 14.143], [3.618, 3.643, 14.652], [0.843, 9.064, 14.965], [4.231, 14.376, 15.154], [-0.19, 1.583, 15.109], [3.158, 6.898, 15.019], [0.436, 12.33, 14.646], [4.908, 6.051, 16.886], [5.178, 10.005, 16.895], [5.408, 14.019, 16.751], [5.749, 18.011, 16.982], [7.946, 6.048, 16.772], [8.081, 10.035, 16.837], [2.449, 14.0, 16.964], [2.8, 18.014, 16.734], [3.318, 3.997, 16.606], [3.55, 8.099, 16.742], [3.794, 11.965, 16.774], [4.091, 16.01, 16.734], [6.301, 4.099, 16.79], [6.525, 7.971, 16.74], [6.75, 12.05, 16.599], [7.063, 16.008, 16.802], [4.77, 4.047, 18.893], [5.042, 8.029, 18.905], [5.312, 12.021, 18.889], [5.582, 16.014, 18.926], [7.747, 4.045, 18.917], [8.002, 8.031, 18.909], [2.344, 12.02, 18.912], [2.618, 16.009, 18.926], [3.421, 6.029, 18.914], [3.69, 10.026, 18.949], [3.977, 14.019, 18.909], [4.222, 18.011, 18.907], [6.399, 6.039, 18.941], [6.659, 10.037, 18.932], [6.903, 14.003, 18.948], [7.224, 18.02, 18.95], [4.906, 6.036, 21.07], [5.176, 10.027, 21.07], [5.446, 14.017, 21.07], [5.716, 18.007, 21.07], [7.867, 6.036, 21.07], [8.137, 10.027, 21.07], [2.485, 14.017, 21.07], [2.755, 18.007, 21.07], [3.291, 4.041, 21.07], [3.561, 8.032, 21.07], [3.831, 12.022, 21.07], [4.1, 16.012, 21.07], [6.252, 4.041, 21.07], [6.522, 8.032, 21.07], [6.792, 12.022, 21.07], [7.062, 16.012, 21.07], [4.771, 4.041, 23.175], [5.041, 8.032, 23.175], [5.311, 12.022, 23.175], [5.581, 16.012, 23.175], [7.732, 4.041, 23.175], [8.002, 8.032, 23.175], [2.35, 12.022, 23.175], [2.62, 16.012, 23.175], [3.426, 6.036, 23.175], [3.696, 10.027, 23.175], [3.966, 14.017, 23.175], [4.236, 18.007, 23.175], [6.387, 6.036, 23.175], [6.657, 10.027, 23.175], [6.927, 14.017, 23.175], [7.197, 18.007, 23.175]]}, "structure_relaxed_by_DFT": {"cell_angstrom": [[5.922, 0.0, 0.0], [-1.881, 15.961, 0.0], [0.0, 0.0, 28.675]], "elements": ["O", "O", "O", "O", "O", "O", "Y", "Y", "Y", "V", "V", "V", "O", "O", "O", "O", "O", "O", "O", "O", "O", "O", "O", "O", "Y", "Y", "Y", "V", "V", "V", "O", "O", "O", "O", "O", "O", "O", "O", "O", "O", "O", "O", "Y", "Y", "Y", "V", "V", "V", "O", "O", "O", "O", "O", "O", "O", "O", "O", "O", "O", "O", "Y", "Y", "Y", "V", "V", "V", "O", "O", "O", "O", "O", "O", "Al", "Al", "Al", "Al", "Al", "Al", "Al", "Al", "Ru", "Ru", "Ru", "Ru", "Ru", "Ru", "Ru", "Ru", "Al", "Al", "Al", "Al", "Al", "Al", "Al", "Al", "Ru", "Ru", "Ru", "Ru", "Ru", "Ru", "Ru", "Ru", "Al", "Al", "Al", "Al", "Al", "Al", "Al", "Al", "Ru", "Ru", "Ru", "Ru", "Ru", "Ru", "Ru", "Ru", "Al", "Al", "Al", "Al", "Al", "Al", "Al", "Al", "Ru", "Ru", "Ru", "Ru", "Ru", "Ru", "Ru", "Ru"], "positions_angstrom": [[2.979, 1.452, 5.5], [0.378, 6.772, 5.5], [3.699, 12.093, 5.5], [0.339, 3.871, 5.501], [3.66, 9.192, 5.501], [1.059, 14.512, 5.501], [4.62, 2.661, 6.578], [2.019, 7.982, 6.578], [-0.582, 13.302, 6.578], [2.958, 0.002, 6.372], [0.357, 5.322, 6.372], [3.678, 10.643, 6.372], [4.383, 0.364, 7.326], [1.782, 5.684, 7.326], [-0.82, 11.004, 7.326], [4.853, 4.96, 7.323], [2.252, 10.28, 7.323], [-0.35, 15.601, 7.323], [0.273, 2.24, 8.087], [3.594, 7.56, 8.087], [0.993, 12.881, 8.087], [3.044, 3.082, 8.085], [0.442, 8.402, 8.085], [3.763, 13.722, 8.085], [5.92, 0.0, 8.95], [3.319, 5.32, 8.95], [0.718, 10.641, 8.95], [1.659, 2.66, 9.0], [4.98, 7.98, 9.0], [2.379, 13.301, 9.0], [1.87, 1.245, 9.915], [-0.731, 6.565, 9.915], [2.59, 11.886, 9.915], [1.451, 4.076, 9.915], [4.772, 9.396, 9.915], [2.171, 14.716, 9.915], [4.416, 4.065, 10.552], [1.814, 9.401, 10.54], [-0.81, 14.735, 10.579], [4.853, 1.228, 10.584], [2.227, 6.553, 10.556], [-0.377, 11.9, 10.544], [2.962, 0.001, 11.527], [0.35, 5.34, 11.541], [3.686, 10.626, 11.527], [4.612, 2.656, 11.475], [2.014, 7.982, 11.46], [-0.568, 13.308, 11.471], [0.038, 3.103, 12.43], [3.378, 8.423, 12.383], [0.843, 13.774, 12.327], [3.2, 2.188, 12.33], [0.64, 7.55, 12.37], [4.008, 12.867, 12.429], [1.883, 4.949, 13.206], [-0.678, 10.193, 13.141], [2.645, 15.532, 13.278], [1.39, 0.429, 13.261], [4.709, 5.798, 13.167], [2.145, 11.022, 13.172], [1.684, 2.72, 13.885], [4.972, 7.995, 13.918], [2.363, 13.244, 13.879], [5.925, 0.008, 14.192], [3.327, 5.319, 14.112], [0.712, 10.648, 14.086], [3.645, 3.649, 14.548], [0.862, 9.045, 14.885], [4.248, 14.409, 15.124], [-0.184, 1.588, 15.086], [3.161, 6.918, 14.958], [0.42, 12.316, 14.559], [4.923, 6.059, 16.859], [5.162, 10.002, 16.878], [5.416, 14.014, 16.737], [5.765, 18.031, 16.957], [7.938, 6.049, 16.717], [8.101, 10.044, 16.801], [2.428, 13.978, 16.945], [2.806, 18.027, 16.718], [3.32, 4.006, 16.52], [3.549, 8.084, 16.734], [3.797, 11.962, 16.765], [4.09, 16.006, 16.673], [6.306, 4.11, 16.779], [6.532, 7.996, 16.717], [6.744, 12.04, 16.529], [7.064, 16.011, 16.776], [4.766, 4.049, 18.879], [5.045, 8.028, 18.889], [5.32, 12.019, 18.878], [5.586, 16.017, 18.908], [7.749, 4.039, 18.901], [8.001, 8.031, 18.887], [2.345, 12.023, 18.897], [2.618, 16.004, 18.907], [3.416, 6.03, 18.878], [3.69, 10.026, 18.918], [3.984, 14.02, 18.855], [4.219, 18.004, 18.857], [6.406, 6.037, 18.905], [6.667, 10.035, 18.897], [6.904, 14.005, 18.926], [7.228, 18.016, 18.922], [4.909, 6.038, 21.031], [5.179, 10.028, 21.031], [5.449, 14.018, 21.031], [5.719, 18.008, 21.031], [7.87, 6.038, 21.031], [8.14, 10.028, 21.031], [2.488, 14.018, 21.031], [2.758, 18.008, 21.031], [3.294, 4.043, 21.031], [3.564, 8.033, 21.031], [3.834, 12.023, 21.031], [4.104, 16.013, 21.031], [6.255, 4.043, 21.031], [6.525, 8.033, 21.031], [6.795, 12.023, 21.031], [7.065, 16.013, 21.031], [4.774, 4.043, 23.136], [5.044, 8.033, 23.136], [5.314, 12.023, 23.136], [5.584, 16.013, 23.136], [7.735, 4.043, 23.136], [8.005, 8.033, 23.136], [2.353, 12.023, 23.136], [2.623, 16.013, 23.136], [3.429, 6.038, 23.136], [3.699, 10.028, 23.136], [3.968, 14.018, 23.136], [4.238, 18.008, 23.136], [6.39, 6.038, 23.136], [6.66, 10.028, 23.136], [6.93, 14.018, 23.136], [7.2, 18.008, 23.136]]}, "notes_on_the_results": {"warnings": ["By PET-MAD's energies of known phases, these two would react, by 0.28 eV an atom. This is their contact before any new phase has grown."]}, "run_times": ["search of a film's placings with PET-MAD (136 atoms): 71 s on 16 vCPUs (Intel Xeon).", "r²SCAN+rVV10 relaxation of a slab, 5 runs (64 to 136 atoms): 67 to 604 s each on 16 vCPUs (AMD EPYC, Intel Xeon).", "r²SCAN+rVV10 levels of a slab (136 atoms): 89 s on 16 vCPUs (Intel Xeon)."]}